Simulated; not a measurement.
{"formula": "SnTe2", "space_group": "Pbca", "property": "relaxed structure and formation energy", "method": {"name": "r²SCAN+rVV10", "program": "dft", "known_error": "On compounds with a large volume per atom in our tests, it missed measured formation enthalpies by 0.06 eV per atom and volumes by 1.7% on average. Its competing phases and elements may have used any of our builds. Put on one zero, their energies agreed within 0.13 meV per atom in nine of ten, but about one magnetic run in fifty ended in another state."}, "notes": ["A learned potential took the relaxation's first steps, and DFT finished it. No distortion of lower symmetry was looked for, except any that an order of spins or orbitals brings, so the crystal may be unstable against one.", "The values with spin–orbit coupling rest on a further run, with no atom moved. All the others leave it out.", "The hull is built from a list of measured and predicted phases of these elements, in the same method. Most of those were relaxed by a learned potential and then loosely by DFT, which in a few left the potential's cell as it was.", "The states at the Fermi level are averaged over about 0.1 eV.", "The crystal's structure is within 0.1 Å of space group Pa-3.", "The formation energy is relative to grey Sn and trigonal Te."], "values": {"formation_energy_eV_per_atom": -0.105, "energy_above_hull_meV_per_atom": 91, "cohesive_energy_eV_per_atom": 2.93, "band_gap_eV": 0.0, "states_at_fermi_level_per_eV_per_atom": 0.17, "unenhanced_sommerfeld_coefficient_mJ_per_K2_per_mol_of_atoms": 0.39, "density_g_per_cm3": 5.78, "volume_Å3_per_atom": 35.79, "magnetic_order": "none", "formation_energy_with_spin_orbit_eV_per_atom": -0.099, "band_gap_with_spin_orbit_eV": 0.0, "states_at_fermi_level_with_spin_orbit_per_eV_per_atom": 0.23, "dimensions_of_bonding": 3, "is_polar": false, "nearest_neighbours_Å": {"Te–Te": 2.78, "Sn–Te": 3.18}, "neighbours": {"Sn": "6 Te at 3.18 Å [SnTe₆ octahedron, angles 86 to 94°]", "Te": "1 Te at 2.78 Å and 3 Sn at 3.18 Å"}, "lowest_mixture_of_other_formulas": [{"formula": "Sn3Te4", "space_group": "R-3m", "share_of_atoms": 0.778, "formation_energy_eV_per_atom": -0.252, "structure_is_from": "Alexandria"}, {"formula": "Te", "share_of_atoms": 0.222}], "energy_above_that_mixture_meV_per_atom": 91}, "structure": {"cell": {"a": 7.51, "b": 7.566, "c": 7.558}, "sites": [["Sn", "4a", 0, 0, 0], ["Te", "8c", 0.1047, 0.1069, 0.3932]], "relaxed_in": "r²SCAN+rVV10", "before_relaxation": {"source": "a calculated one from the Open Quantum Materials Database", "space_group": "Pbca", "cell": {"a": 7.443, "b": 7.529, "c": 7.817}, "sites": [["Sn", "4a", 0, 0, 0], ["Te", "8c", 0.1004, 0.1025, 0.3849]]}}, "notes_on_the_results": {"notes": ["Through its 6 Te, Sn shares corners with 12 Sn (Sn–Te–Sn 114°).", "Another structure of this formula, one built by analogy with a form of SnS₂, in space group P6_3mc, lies 48 meV per atom below the crystal. That structure has a formation energy of −0.153 eV per atom and 31.8 Å³ per atom, and is listed with 6 atoms in its primitive cell. On its own mesh of k-points, that structure's gap is zero in r²SCAN+rVV10.", "No moments survive from a start with parallel spins.", "It has no gap, as the valence and conduction bands overlap, by at least 0.42 eV.", "With spin–orbit coupling it has no gap, as the valence and conduction bands overlap by at least 0.28 eV. Without it there is none, as they overlap by at least 0.42 eV. The two overlaps come from different k-points, so a change in them needn't all be the coupling's."]}, "run_times": {"relaxation_and_ground_state": ["The learned potential PET-MAD, first guess at the structure, which DFT may not use (12 atoms): 19 s on 4 vCPUs (AMD EPYC).", "r²SCAN+rVV10 single point, 2 runs (12 atoms): 15 s (3×3×3 k-mesh, spin-polarised) and 18 s (96 k-points, light settings) on 4 vCPUs (AMD EPYC).", "r²SCAN+rVV10 single point (12 atoms, 96 k-points, spin-polarised, light settings): 10 s on 16 vCPUs (AMD EPYC).", "r²SCAN+rVV10 relaxation, 2 runs (12 atoms): 13 s (200 k-points, 2 steps) and 20 s (96 k-points, 8 steps) on 16 vCPUs (AMD EPYC).", "r²SCAN+rVV10 single point with band energies, 2 runs (12 atoms, 108 k-points): 9 s (bands at 19 k-points) and 22 s (bands at 126 k-points) on 16 vCPUs (AMD EPYC).", "r²SCAN+rVV10 single point with density of states (12 atoms, 54 k-points, 432-point k-mesh for the density of states): 14 s on 16 vCPUs (AMD EPYC).", "r²SCAN+rVV10+SOC single point with density of states (12 atoms, 54 k-points, 432-point k-mesh for the density of states): 42 s on 16 vCPUs (AMD EPYC).", "r²SCAN+rVV10+SOC single point with band energies (12 atoms, 54 k-points, bands at 15 k-points): 24 s on 16 vCPUs (AMD EPYC).", "Together these used 45 vCPU-minutes."]}}